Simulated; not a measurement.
{"material": "amorphous B₀.₉Sc₀.₁O₁.₂₉N₀.₁₄ on 4H-SiC", "family": "amorphous insulators on GaN and silicon carbide", "design": {"channel": "4H-SiC", "host": "B", "guest": "Sc", "share": 0.1, "nitrogen": 0.1}, "what": "one periodic stack of amorphous B₀.₉Sc₀.₁O₁.₂₉N₀.₁₄ and 4H-SiC(0001), with two interfaces", "formula": "Sc5B45C120H24N8O75Si120", "method": "Quenched from the melt with the learned potential PET-MAD, and partly relaxed in r²SCAN with the channel's inner planes held. The barriers use this stack's line-up, HSE06 edges for the channel, and dielectric-dependent PBE0 edges for the vibrating glass. The channel is two mirrored halves, whose backs are capped with hydrogen and face each other across a gap.", "check_against_measurements": {"summary": "Barriers for holes were compared with 18 photoemission values from three groups, mostly of simple oxides on GaN. A change of insulator within one group's values was 0.63 eV off, against 1.03 eV for predicting no change, but among the metal oxides alone it was hardly better than predicting no change. Barriers for electrons failed the same check (1.6 eV off, no better than no change), and oxynitrides, the interface's own dipole and the other properties are unchecked.", "properties": {"barrier for holes": {"bar": "missed, with an error in a change of 0.63 eV, where 0.5 was allowed and predicting no change gives 1.03", "least_change_taken_as_resolved": "0.65 eV"}}, "failed": {"barrier for electrons": "an error in a change of 1.63 eV, against a bar of 0.50 and 1.60 for predicting no change"}}, "known_limit": "Against 12 measured cases on GaN and SiC, ten of this method's conduction edges were within about 0.8 eV, as often high as low. MgO's was about 3 eV too low, and that of an oxide of Al and Ti 1.5 eV too high. So a change in the barrier for electrons between insulators was no better than predicting none.", "caveats": ["By our own rule, a cell is partly crystallised if its cations' strongest Bragg peak is over half a perfect crystal's. Glassy ones have 0.15 to 0.4 of it, and some lie between.", "The hybrid's gaps of these glasses can miss those of real films by about 2 eV either way. Silica's is 9.9 eV against a measured 8.9 (Afanas'ev and Stesmans, 2000), and MgO's barriers on GaN are 2.3 eV for holes and 0.1 for electrons, against a measured 1.2 and 2.8 (Supardan and colleagues, 2019)."], "quench_ps": 13.8, "partly_crystallised": false, "strongest_bragg_peak_of_the_cations": 0.157, "barriers_ev": {"electrons": 3.492, "holes": 2.049}, "r2scan_gap_at_one_k_point_ev": 1.215, "largest_force_left_ev_angstrom": 0.131, "structure_from_learned_potential": {"lattice_angstrom": [[9.228, 5.328, 0.0], [-9.228, 5.328, 0.0], [0.0, 0.0, 46.25]], "sites_fractional": [["Si", 0.9991, 0.5013, 0.5902], ["Si", 0.1628, 0.8303, 0.5929], ["Si", 0.0023, 0.0021, 0.5916], ["Si", 0.1611, 0.3374, 0.5919], ["Si", 0.3262, 0.6613, 0.5951], ["Si", 0.3252, 0.1686, 0.5927], ["Si", 0.4946, 0.4933, 0.5949], ["Si", 0.6711, 0.8339, 0.5922], ["Si", 0.497, 0.0014, 0.5859], ["Si", 0.6616, 0.3378, 0.5926], ["Si", 0.8315, 0.6688, 0.5926], ["Si", 0.8309, 0.1671, 0.5935], ["C", 0.168, 0.668, 0.5782], ["C", 0.3298, 0.0014, 0.5797], ["C", 0.1638, 0.1712, 0.5781], ["C", 0.3328, 0.5012, 0.5797], ["C", 0.4975, 0.832, 0.5817], ["C", 0.4942, 0.33, 0.5786], ["C", 0.6621, 0.6636, 0.5794], ["C", 0.8337, 0.0023, 0.5791], ["C", 0.6648, 0.1691, 0.5796], ["C", 0.831, 0.5012, 0.5791], ["C", 0.9988, 0.8337, 0.5786], ["C", 0.9936, 0.3315, 0.578], ["Si", 0.1671, 0.6666, 0.538], ["Si", 0.3324, 0.0006, 0.5376], ["Si", 0.1665, 0.1683, 0.5378], ["Si", 0.3335, 0.5002, 0.5387], ["Si", 0.4989, 0.8317, 0.5382], ["Si", 0.4985, 0.3331, 0.5382], ["Si", 0.6658, 0.6656, 0.5385], ["Si", 0.8342, 0.0008, 0.5382], ["Si", 0.667, 0.1679, 0.5376], ["Si", 0.8328, 0.5006, 0.5381], ["Si", 0.9993, 0.8328, 0.5381], ["Si", 0.9989, 0.3324, 0.5377], ["C", 0.1667, 0.5, 0.5246], ["C", 0.3333, 0.8333, 0.5246], ["C", 0.1667, 1.0, 0.5246], ["C", 0.3333, 0.3333, 0.5246], ["C", 0.5, 0.6667, 0.5246], ["C", 0.5, 0.1667, 0.5246], ["C", 0.6667, 0.5, 0.5246], ["C", 0.8333, 0.8333, 0.5246], ["C", 0.6667, 1.0, 0.5246], ["C", 0.8333, 0.3333, 0.5246], ["C", 0.0, 0.6667, 0.5246], ["C", 0.0, 0.1667, 0.5246], ["Si", 0.1667, 0.5, 0.4836], ["Si", 0.3333, 0.8333, 0.4836], ["Si", 0.1667, 1.0, 0.4836], ["Si", 0.3333, 0.3333, 0.4836], ["Si", 0.5, 0.6667, 0.4836], ["Si", 0.5, 0.1667, 0.4836], ["Si", 0.6667, 0.5, 0.4836], ["Si", 0.8333, 0.8333, 0.4836], ["Si", 0.6667, 1.0, 0.4836], ["Si", 0.8333, 0.3333, 0.4836], ["Si", 0.0, 0.6667, 0.4836], ["Si", 0.0, 0.1667, 0.4836], ["C", 0.1667, 0.6667, 0.47], ["C", 0.3333, 0.0, 0.47], ["C", 0.1667, 0.1667, 0.47], ["C", 0.3333, 0.5, 0.47], ["C", 0.5, 0.8333, 0.47], ["C", 0.5, 0.3333, 0.47], ["C", 0.6667, 0.6667, 0.47], ["C", 0.8333, 0.0, 0.47], ["C", 0.6667, 0.1667, 0.47], ["C", 0.8333, 0.5, 0.47], ["C", 0.0, 0.8333, 0.47], ["C", 0.0, 0.3333, 0.47], ["Si", 0.1667, 0.6667, 0.4292], ["Si", 0.3333, 0.0, 0.4292], ["Si", 0.1667, 0.1667, 0.4292], ["Si", 0.3333, 0.5, 0.4292], ["Si", 0.5, 0.8333, 0.4292], ["Si", 0.5, 0.3333, 0.4292], ["Si", 0.6667, 0.6667, 0.4292], ["Si", 0.8333, 0.0, 0.4292], ["Si", 0.6667, 0.1667, 0.4292], ["Si", 0.8333, 0.5, 0.4292], ["Si", 0.0, 0.8333, 0.4292], ["Si", 0.0, 0.3333, 0.4292], ["C", 1.0, 0.5, 0.4157], ["C", 0.1667, 0.8333, 0.4157], ["C", 0.0, 0.0, 0.4157], ["C", 0.1667, 0.3333, 0.4157], ["C", 0.3333, 0.6667, 0.4157], ["C", 0.3333, 0.1667, 0.4157], ["C", 0.5, 0.5, 0.4157], ["C", 0.6667, 0.8333, 0.4157], ["C", 0.5, 1.0, 0.4157], ["C", 0.6667, 0.3333, 0.4157], ["C", 0.8333, 0.6667, 0.4157], ["C", 0.8333, 0.1667, 0.4157], ["Si", 1.0, 0.5, 0.3748], ["Si", 0.1667, 0.8333, 0.3748], ["Si", 0.0, 0.0, 0.3748], ["Si", 0.1667, 0.3333, 0.3748], ["Si", 0.3333, 0.6667, 0.3748], ["Si", 0.3333, 0.1667, 0.3748], ["Si", 0.5, 0.5, 0.3748], ["Si", 0.6667, 0.8333, 0.3748], ["Si", 0.5, 1.0, 0.3748], ["Si", 0.6667, 0.3333, 0.3748], ["Si", 0.8333, 0.6667, 0.3748], ["Si", 0.8333, 0.1667, 0.3748], ["C", 0.1667, 0.6667, 0.3611], ["C", 0.3333, 0.0, 0.3611], ["C", 0.1667, 0.1667, 0.3611], ["C", 0.3333, 0.5, 0.3611], ["C", 0.5, 0.8333, 0.3611], ["C", 0.5, 0.3333, 0.3611], ["C", 0.6667, 0.6667, 0.3611], ["C", 0.8333, 0.0, 0.3611], ["C", 0.6667, 0.1667, 0.3611], ["C", 0.8333, 0.5, 0.3611], ["C", 0.0, 0.8333, 0.3611], ["C", 0.0, 0.3333, 0.3611], ["H", 0.1667, 0.6667, 0.338], ["H", 0.3333, 0.0, 0.338], ["H", 0.1667, 0.1667, 0.338], ["H", 0.3333, 0.5, 0.338], ["H", 0.5, 0.8333, 0.338], ["H", 0.5, 0.3333, 0.338], ["H", 0.6667, 0.6667, 0.338], ["H", 0.8333, 0.0, 0.338], ["H", 0.6667, 0.1667, 0.338], ["H", 0.8333, 0.5, 0.338], ["H", 0.0, 0.8333, 0.338], ["H", 0.0, 0.3333, 0.338], ["Si", 0.9982, 0.5144, 0.9994], ["Si", 0.1753, 0.8404, 0.0005], ["Si", 0.9988, 0.003, 0.9982], ["Si", 0.1682, 0.3336, 0.0019], ["Si", 0.3179, 0.6519, 0.9981], ["Si", 0.3353, 0.1683, 0.0018], ["Si", 0.5021, 0.4995, 0.0008], ["Si", 0.6662, 0.8326, 0.9976], ["Si", 0.4951, 0.9974, 0.0003], ["Si", 0.6661, 0.3294, 0.0009], ["Si", 0.8291, 0.6649, 0.0024], ["Si", 0.8283, 0.172, 0.9989], ["C", 0.167, 0.6708, 0.0142], ["C", 0.3348, 0.0035, 0.0153], ["C", 0.1647, 0.1652, 0.0136], ["C", 0.3347, 0.4992, 0.014], ["C", 0.4934, 0.8261, 0.0107], ["C", 0.5018, 0.3343, 0.0141], ["C", 0.6654, 0.6683, 0.0141], ["C", 0.8325, 0.0038, 0.0117], ["C", 0.6621, 0.1624, 0.0145], ["C", 0.8299, 0.4991, 0.0147], ["C", 0.0014, 0.8359, 0.012], ["C", 1.0, 0.3404, 0.0116], ["Si", 0.1672, 0.6674, 0.0546], ["Si", 0.3338, 0.0005, 0.0552], ["Si", 0.1657, 0.1657, 0.0546], ["Si", 0.334, 0.5007, 0.0547], ["Si", 0.4985, 0.8314, 0.0532], ["Si", 0.5007, 0.3336, 0.0548], ["Si", 0.6661, 0.6671, 0.0547], ["Si", 0.8331, 0.0009, 0.0535], ["Si", 0.6657, 0.1654, 0.0547], ["Si", 0.833, 0.4996, 0.055], ["Si", 0.0006, 0.8344, 0.054], ["Si", 0.9997, 0.3349, 0.0537], ["C", 0.1667, 0.5, 0.0679], ["C", 0.3333, 0.8333, 0.0679], ["C", 0.1667, 1.0, 0.0679], ["C", 0.3333, 0.3333, 0.0679], ["C", 0.5, 0.6667, 0.0679], ["C", 0.5, 0.1667, 0.0679], ["C", 0.6667, 0.5, 0.0679], ["C", 0.8333, 0.8333, 0.0679], ["C", 0.6667, 1.0, 0.0679], ["C", 0.8333, 0.3333, 0.0679], ["C", 0.0, 0.6667, 0.0679], ["C", 0.0, 0.1667, 0.0679], ["Si", 0.1667, 0.5, 0.1089], ["Si", 0.3333, 0.8333, 0.1089], ["Si", 0.1667, 1.0, 0.1089], ["Si", 0.3333, 0.3333, 0.1089], ["Si", 0.5, 0.6667, 0.1089], ["Si", 0.5, 0.1667, 0.1089], ["Si", 0.6667, 0.5, 0.1089], ["Si", 0.8333, 0.8333, 0.1089], ["Si", 0.6667, 1.0, 0.1089], ["Si", 0.8333, 0.3333, 0.1089], ["Si", 0.0, 0.6667, 0.1089], ["Si", 0.0, 0.1667, 0.1089], ["C", 0.1667, 0.6667, 0.1225], ["C", 0.3333, 0.0, 0.1225], ["C", 0.1667, 0.1667, 0.1225], ["C", 0.3333, 0.5, 0.1225], ["C", 0.5, 0.8333, 0.1225], ["C", 0.5, 0.3333, 0.1225], ["C", 0.6667, 0.6667, 0.1225], ["C", 0.8333, 0.0, 0.1225], ["C", 0.6667, 0.1667, 0.1225], ["C", 0.8333, 0.5, 0.1225], ["C", 0.0, 0.8333, 0.1225], ["C", 0.0, 0.3333, 0.1225], ["Si", 0.1667, 0.6667, 0.1633], ["Si", 0.3333, 0.0, 0.1633], ["Si", 0.1667, 0.1667, 0.1633], ["Si", 0.3333, 0.5, 0.1633], ["Si", 0.5, 0.8333, 0.1633], ["Si", 0.5, 0.3333, 0.1633], ["Si", 0.6667, 0.6667, 0.1633], ["Si", 0.8333, 0.0, 0.1633], ["Si", 0.6667, 0.1667, 0.1633], ["Si", 0.8333, 0.5, 0.1633], ["Si", 0.0, 0.8333, 0.1633], ["Si", 0.0, 0.3333, 0.1633], ["C", 1.0, 0.5, 0.1768], ["C", 0.1667, 0.8333, 0.1768], ["C", 0.0, 0.0, 0.1768], ["C", 0.1667, 0.3333, 0.1768], ["C", 0.3333, 0.6667, 0.1768], ["C", 0.3333, 0.1667, 0.1768], ["C", 0.5, 0.5, 0.1768], ["C", 0.6667, 0.8333, 0.1768], ["C", 0.5, 1.0, 0.1768], ["C", 0.6667, 0.3333, 0.1768], ["C", 0.8333, 0.6667, 0.1768], ["C", 0.8333, 0.1667, 0.1768], ["Si", 1.0, 0.5, 0.2178], ["Si", 0.1667, 0.8333, 0.2178], ["Si", 0.0, 0.0, 0.2178], ["Si", 0.1667, 0.3333, 0.2178], ["Si", 0.3333, 0.6667, 0.2178], ["Si", 0.3333, 0.1667, 0.2178], ["Si", 0.5, 0.5, 0.2178], ["Si", 0.6667, 0.8333, 0.2178], ["Si", 0.5, 1.0, 0.2178], ["Si", 0.6667, 0.3333, 0.2178], ["Si", 0.8333, 0.6667, 0.2178], ["Si", 0.8333, 0.1667, 0.2178], ["C", 0.1667, 0.6667, 0.2314], ["C", 0.3333, 0.0, 0.2314], ["C", 0.1667, 0.1667, 0.2314], ["C", 0.3333, 0.5, 0.2314], ["C", 0.5, 0.8333, 0.2314], ["C", 0.5, 0.3333, 0.2314], ["C", 0.6667, 0.6667, 0.2314], ["C", 0.8333, 0.0, 0.2314], ["C", 0.6667, 0.1667, 0.2314], ["C", 0.8333, 0.5, 0.2314], ["C", 0.0, 0.8333, 0.2314], ["C", 0.0, 0.3333, 0.2314], ["H", 0.1667, 0.6667, 0.2545], ["H", 0.3333, 0.0, 0.2545], ["H", 0.1667, 0.1667, 0.2545], ["H", 0.3333, 0.5, 0.2545], ["H", 0.5, 0.8333, 0.2545], ["H", 0.5, 0.3333, 0.2545], ["H", 0.6667, 0.6667, 0.2545], ["H", 0.8333, 0.0, 0.2545], ["H", 0.6667, 0.1667, 0.2545], ["H", 0.8333, 0.5, 0.2545], ["H", 0.0, 0.8333, 0.2545], ["H", 0.0, 0.3333, 0.2545], ["B", 0.5754, 0.14, 0.8185], ["B", 0.6531, 0.3474, 0.7338], ["B", 0.3245, 0.2073, 0.9401], ["O", 0.9283, 0.3318, 0.8416], ["O", 0.9811, 0.451, 0.7535], ["O", 0.3474, 0.0071, 0.7089], ["O", 0.4371, 0.0281, 0.821], ["O", 0.0499, 0.5645, 0.798], ["O", 0.3161, 0.3985, 0.7427], ["O", 0.4739, 0.9949, 0.9649], ["N", 0.7776, 0.3003, 0.9204], ["N", 0.4937, 0.4655, 0.6312], ["O", 0.0983, 0.4775, 0.6674], ["B", 0.528, 0.2774, 0.7828], ["B", 0.3007, 0.9503, 0.8105], ["B", 0.0259, 0.3868, 0.8632], ["B", 0.3299, 0.8685, 0.7088], ["O", 0.8285, 0.4842, 0.8801], ["O", 0.1697, 0.8321, 0.6272], ["O", 0.8614, 0.2049, 0.799], ["B", 0.0747, 0.2905, 0.9088], ["O", 0.735, 0.7357, 0.6675], ["B", 0.2698, 0.1437, 0.7881], ["Sc", 0.0286, 0.6713, 0.8853], ["B", 0.1921, 0.5021, 0.6893], ["O", 0.9996, 0.1701, 0.9256], ["O", 0.4118, 0.6431, 0.7526], ["O", 0.6187, 0.2463, 0.7978], ["B", 0.344, 0.9448, 0.9508], ["O", 0.1943, 0.4767, 0.776], ["O", 0.2127, 0.8611, 0.9655], ["O", 0.15, 0.4877, 0.7171], ["O", 0.4028, 0.2557, 0.7958], ["O", 0.6525, 0.3485, 0.6274], ["B", 0.2535, 0.0498, 0.7171], ["B", 0.3466, 0.882, 0.9009], ["B", 0.5703, 0.395, 0.6431], ["O", 0.1442, 0.3563, 0.6268], ["O", 0.9282, 0.7204, 0.7348], ["O", 0.4397, 0.8311, 0.9033], ["O", 0.9285, 0.8023, 0.8642], ["B", 0.9472, 0.7718, 0.836], ["N", 0.0018, 0.5707, 0.9631], ["O", 0.0015, 0.0087, 0.962], ["O", 0.1933, 0.1638, 0.7667], ["O", 0.698, 0.8461, 0.6265], ["B", 0.8235, 0.2237, 0.8263], ["O", 0.0222, 0.1591, 0.7124], ["O", 0.2547, 0.7714, 0.688], ["O", 0.8236, 0.656, 0.9667], ["O", 0.8972, 0.8121, 0.8131], ["B", 0.8394, 0.7074, 0.6565], ["B", 0.0251, 0.136, 0.6828], ["O", 0.2903, 0.156, 0.6279], ["N", 0.8708, 0.9134, 0.7311], ["O", 0.9375, 0.7048, 0.6737], ["O", 0.6524, 0.236, 0.7193], ["O", 0.8872, 0.1317, 0.7538], ["O", 0.4316, 0.3264, 0.9264], ["O", 0.3317, 0.5369, 0.6804], ["O", 0.3438, 0.1674, 0.9669], ["O", 0.3949, 0.837, 0.731], ["B", 0.7595, 0.2531, 0.7007], ["O", 0.8357, 0.6719, 0.6274], ["O", 0.8293, 0.9679, 0.7932], ["O", 0.8338, 0.9459, 0.8453], ["O", 0.5054, 0.4947, 0.9657], ["O", 0.8108, 0.1699, 0.6281], ["Sc", 0.3594, 0.3482, 0.6702], ["B", 0.5263, 0.5797, 0.894], ["B", 0.8167, 0.1522, 0.6576], ["B", 0.7198, 0.8053, 0.7347], ["O", 0.193, 0.4212, 0.9201], ["O", 0.194, 0.1322, 0.9267], ["B", 0.7838, 0.6214, 0.7328], ["Sc", 0.2957, 0.64, 0.8897], ["B", 0.1342, 0.6078, 0.9475], ["O", 0.1425, 0.6336, 0.9192], ["O", 0.02, 0.6979, 0.8346], ["N", 0.2506, 0.5885, 0.9621], ["N", 0.2944, 0.624, 0.6325], ["O", 0.8118, 0.1935, 0.9644], ["O", 0.9027, 0.3462, 0.7064], ["O", 0.6821, 0.1456, 0.8356], ["O", 0.0272, 0.0137, 0.6265], ["O", 0.0381, 0.2888, 0.8809], ["O", 0.6193, 0.8493, 0.7349], ["B", 0.3875, 0.6433, 0.6567], ["O", 0.6806, 0.6614, 0.7357], ["O", 0.2185, 0.0083, 0.8], ["B", 0.6519, 0.7743, 0.6522], ["B", 0.7935, 0.3897, 0.9], ["O", 0.2415, 0.803, 0.8086], ["B", 0.9232, 0.6367, 0.9499], ["B", 0.0049, 0.4242, 0.7261], ["O", 0.109, 0.5325, 0.8662], ["B", 0.1068, 0.6884, 0.8128], ["N", 0.5995, 0.5801, 0.9174], ["B", 0.974, 0.8632, 0.7297], ["B", 0.2679, 0.255, 0.7435], ["B", 0.0794, 0.4992, 0.7757], ["B", 0.8565, 0.0992, 0.7824], ["O", 0.0245, 0.5078, 0.625], ["O", 0.3361, 0.9685, 0.9221], ["O", 0.7282, 0.1776, 0.6752], ["O", 0.679, 0.3232, 0.9659], ["B", 0.217, 0.4493, 0.9499], ["O", 0.2442, 0.8208, 0.8791], ["O", 0.9004, 0.0994, 0.6676], ["B", 0.1396, 0.4825, 0.6371], ["O", 0.3047, 0.199, 0.7203], ["Sc", 0.7787, 0.7781, 0.9326], ["Sc", 0.1016, 0.6924, 0.6591], ["B", 0.0669, 0.107, 0.9393], ["B", 0.1524, 0.1047, 0.6414], ["B", 0.5155, 0.4624, 0.9375], ["O", 0.5424, 0.3553, 0.6713], ["O", 0.5221, 0.7524, 0.6624], ["B", 0.856, 0.8825, 0.8697], ["O", 0.75, 0.4847, 0.7262], ["N", 0.1545, 0.1583, 0.6692], ["B", 0.8517, 0.9119, 0.8176], ["O", 0.1153, 0.9512, 0.7236], ["O", 0.936, 0.6981, 0.9237], ["O", 0.6823, 0.8265, 0.9633], ["O", 0.1887, 0.3323, 0.9664], ["O", 0.555, 0.3243, 0.7553], ["B", 0.3019, 0.5055, 0.7563], ["B", 0.7541, 0.2686, 0.9496], ["B", 0.9243, 0.0678, 0.7324], ["O", 0.4451, 0.5796, 0.8744], ["O", 0.8141, 0.886, 0.8963], ["B", 0.4717, 0.7726, 0.7389]]}, "structure_after_r2scan": {"lattice_angstrom": [[9.228, 5.328, 0.0], [-9.228, 5.328, 0.0], [0.0, 0.0, 46.25]], "sites_fractional": [["Si", 0.001, 0.5003, 0.5906], ["Si", 0.1654, 0.8297, 0.5932], ["Si", 0.0044, 0.0002, 0.5916], ["Si", 0.1637, 0.3364, 0.5921], ["Si", 0.3278, 0.6603, 0.5953], ["Si", 0.3279, 0.1687, 0.5923], ["Si", 0.4992, 0.4948, 0.594], ["Si", 0.6732, 0.8335, 0.5923], ["Si", 0.4991, 0.0009, 0.5864], ["Si", 0.6645, 0.3374, 0.5926], ["Si", 0.8344, 0.6685, 0.5927], ["Si", 0.8345, 0.1654, 0.5933], ["C", 0.1691, 0.6671, 0.5784], ["C", 0.3317, 0.0011, 0.5796], ["C", 0.1653, 0.1703, 0.5781], ["C", 0.3346, 0.5006, 0.5795], ["C", 0.4992, 0.8314, 0.5816], ["C", 0.4969, 0.3297, 0.5783], ["C", 0.6656, 0.6647, 0.5791], ["C", 0.8358, 0.0009, 0.579], ["C", 0.6675, 0.1684, 0.5799], ["C", 0.8334, 0.5008, 0.5791], ["C", 0.001, 0.8327, 0.5785], ["C", 0.9963, 0.3312, 0.5781], ["Si", 0.1672, 0.6664, 0.5382], ["Si", 0.3327, 0.0004, 0.5377], ["Si", 0.1666, 0.1683, 0.5379], ["Si", 0.3335, 0.5, 0.5387], ["Si", 0.499, 0.8316, 0.5382], ["Si", 0.4989, 0.3329, 0.5381], ["Si", 0.6666, 0.6659, 0.5385], ["Si", 0.8347, 0.0004, 0.5383], ["Si", 0.6671, 0.1677, 0.5378], ["Si", 0.8333, 0.5006, 0.5383], ["Si", 0.9997, 0.8324, 0.5382], ["Si", 0.9994, 0.3324, 0.5379], ["C", 0.1667, 0.5, 0.5246], ["C", 0.3333, 0.8333, 0.5246], ["C", 0.1667, 1.0, 0.5246], ["C", 0.3333, 0.3333, 0.5246], ["C", 0.5, 0.6667, 0.5246], ["C", 0.5, 0.1667, 0.5246], ["C", 0.6667, 0.5, 0.5246], ["C", 0.8333, 0.8333, 0.5246], ["C", 0.6667, 1.0, 0.5246], ["C", 0.8333, 0.3333, 0.5246], ["C", 0.0, 0.6667, 0.5246], ["C", 0.0, 0.1667, 0.5246], ["Si", 0.1667, 0.5, 0.4836], ["Si", 0.3333, 0.8333, 0.4836], ["Si", 0.1667, 1.0, 0.4836], ["Si", 0.3333, 0.3333, 0.4836], ["Si", 0.5, 0.6667, 0.4836], ["Si", 0.5, 0.1667, 0.4836], ["Si", 0.6667, 0.5, 0.4836], ["Si", 0.8333, 0.8333, 0.4836], ["Si", 0.6667, 1.0, 0.4836], ["Si", 0.8333, 0.3333, 0.4836], ["Si", 0.0, 0.6667, 0.4836], ["Si", 0.0, 0.1667, 0.4836], ["C", 0.1667, 0.6667, 0.47], ["C", 0.3333, 0.0, 0.47], ["C", 0.1667, 0.1667, 0.47], ["C", 0.3333, 0.5, 0.47], ["C", 0.5, 0.8333, 0.47], ["C", 0.5, 0.3333, 0.47], ["C", 0.6667, 0.6667, 0.47], ["C", 0.8333, 0.0, 0.47], ["C", 0.6667, 0.1667, 0.47], ["C", 0.8333, 0.5, 0.47], ["C", 0.0, 0.8333, 0.47], ["C", 0.0, 0.3333, 0.47], ["Si", 0.1667, 0.6667, 0.4292], ["Si", 0.3333, 0.0, 0.4292], ["Si", 0.1667, 0.1667, 0.4292], ["Si", 0.3333, 0.5, 0.4292], ["Si", 0.5, 0.8333, 0.4292], ["Si", 0.5, 0.3333, 0.4292], ["Si", 0.6667, 0.6667, 0.4292], ["Si", 0.8333, 0.0, 0.4292], ["Si", 0.6667, 0.1667, 0.4292], ["Si", 0.8333, 0.5, 0.4292], ["Si", 0.0, 0.8333, 0.4292], ["Si", 0.0, 0.3333, 0.4292], ["C", 1.0, 0.5, 0.4157], ["C", 0.1667, 0.8333, 0.4157], ["C", 0.0, 0.0, 0.4157], ["C", 0.1667, 0.3333, 0.4157], ["C", 0.3333, 0.6667, 0.4157], ["C", 0.3333, 0.1667, 0.4157], ["C", 0.5, 0.5, 0.4157], ["C", 0.6667, 0.8333, 0.4157], ["C", 0.5, 1.0, 0.4157], ["C", 0.6667, 0.3333, 0.4157], ["C", 0.8333, 0.6667, 0.4157], ["C", 0.8333, 0.1667, 0.4157], ["Si", 1.0, 0.5, 0.3748], ["Si", 0.1667, 0.8333, 0.3748], ["Si", 0.0, 0.0, 0.3748], ["Si", 0.1667, 0.3333, 0.3748], ["Si", 0.3333, 0.6667, 0.3748], ["Si", 0.3333, 0.1667, 0.3748], ["Si", 0.5, 0.5, 0.3748], ["Si", 0.6667, 0.8333, 0.3748], ["Si", 0.5, 1.0, 0.3748], ["Si", 0.6667, 0.3333, 0.3748], ["Si", 0.8333, 0.6667, 0.3748], ["Si", 0.8333, 0.1667, 0.3748], ["C", 0.1667, 0.6667, 0.3611], ["C", 0.3333, 0.0, 0.3611], ["C", 0.1667, 0.1667, 0.3611], ["C", 0.3333, 0.5, 0.3611], ["C", 0.5, 0.8333, 0.3611], ["C", 0.5, 0.3333, 0.3611], ["C", 0.6667, 0.6667, 0.3611], ["C", 0.8333, 0.0, 0.3611], ["C", 0.6667, 0.1667, 0.3611], ["C", 0.8333, 0.5, 0.3611], ["C", 0.0, 0.8333, 0.3611], ["C", 0.0, 0.3333, 0.3611], ["H", 0.1667, 0.6667, 0.338], ["H", 0.3333, 0.0, 0.338], ["H", 0.1667, 0.1667, 0.338], ["H", 0.3333, 0.5, 0.338], ["H", 0.5, 0.8333, 0.338], ["H", 0.5, 0.3333, 0.338], ["H", 0.6667, 0.6667, 0.338], ["H", 0.8333, 0.0, 0.338], ["H", 0.6667, 0.1667, 0.338], ["H", 0.8333, 0.5, 0.338], ["H", 0.0, 0.8333, 0.338], ["H", 0.0, 0.3333, 0.338], ["Si", 0.9983, 0.5116, 0.9996], ["Si", 0.1754, 0.8384, 0.0006], ["Si", 0.9992, 0.0017, 0.9985], ["Si", 0.1685, 0.3322, 0.002], ["Si", 0.3187, 0.651, 0.9984], ["Si", 0.3357, 0.1669, 0.0017], ["Si", 0.5018, 0.4981, 0.0008], ["Si", 0.6669, 0.8314, 0.9979], ["Si", 0.4959, 0.9967, 0.0004], ["Si", 0.6666, 0.3286, 0.0009], ["Si", 0.8295, 0.6634, 0.0024], ["Si", 0.8285, 0.17, 0.9992], ["C", 0.1669, 0.669, 0.0144], ["C", 0.3349, 0.0023, 0.0153], ["C", 0.1653, 0.1641, 0.0137], ["C", 0.3349, 0.4979, 0.0142], ["C", 0.4944, 0.8257, 0.0108], ["C", 0.5019, 0.3331, 0.014], ["C", 0.6655, 0.6666, 0.0141], ["C", 0.833, 0.0026, 0.0119], ["C", 0.6625, 0.1617, 0.0146], ["C", 0.8302, 0.498, 0.0147], ["C", 0.0016, 0.8346, 0.012], ["C", 0.0004, 0.3383, 0.0118], ["Si", 0.1672, 0.6672, 0.0546], ["Si", 0.3338, 0.0004, 0.0551], ["Si", 0.1658, 0.1656, 0.0545], ["Si", 0.3342, 0.5005, 0.0546], ["Si", 0.4985, 0.8311, 0.0532], ["Si", 0.5007, 0.3333, 0.0547], ["Si", 0.666, 0.6666, 0.0545], ["Si", 0.8331, 0.0006, 0.0535], ["Si", 0.6654, 0.1652, 0.0547], ["Si", 0.8329, 0.4992, 0.0549], ["Si", 0.0008, 0.8341, 0.0539], ["Si", 0.9998, 0.3346, 0.0537], ["C", 0.1667, 0.5, 0.0679], ["C", 0.3333, 0.8333, 0.0679], ["C", 0.1667, 1.0, 0.0679], ["C", 0.3333, 0.3333, 0.0679], ["C", 0.5, 0.6667, 0.0679], ["C", 0.5, 0.1667, 0.0679], ["C", 0.6667, 0.5, 0.0679], ["C", 0.8333, 0.8333, 0.0679], ["C", 0.6667, 1.0, 0.0679], ["C", 0.8333, 0.3333, 0.0679], ["C", 0.0, 0.6667, 0.0679], ["C", 0.0, 0.1667, 0.0679], ["Si", 0.1667, 0.5, 0.1089], ["Si", 0.3333, 0.8333, 0.1089], ["Si", 0.1667, 1.0, 0.1089], ["Si", 0.3333, 0.3333, 0.1089], ["Si", 0.5, 0.6667, 0.1089], ["Si", 0.5, 0.1667, 0.1089], ["Si", 0.6667, 0.5, 0.1089], ["Si", 0.8333, 0.8333, 0.1089], ["Si", 0.6667, 1.0, 0.1089], ["Si", 0.8333, 0.3333, 0.1089], ["Si", 0.0, 0.6667, 0.1089], ["Si", 0.0, 0.1667, 0.1089], ["C", 0.1667, 0.6667, 0.1225], ["C", 0.3333, 0.0, 0.1225], ["C", 0.1667, 0.1667, 0.1225], ["C", 0.3333, 0.5, 0.1225], ["C", 0.5, 0.8333, 0.1225], ["C", 0.5, 0.3333, 0.1225], ["C", 0.6667, 0.6667, 0.1225], ["C", 0.8333, 0.0, 0.1225], ["C", 0.6667, 0.1667, 0.1225], ["C", 0.8333, 0.5, 0.1225], ["C", 0.0, 0.8333, 0.1225], ["C", 0.0, 0.3333, 0.1225], ["Si", 0.1667, 0.6667, 0.1633], ["Si", 0.3333, 0.0, 0.1633], ["Si", 0.1667, 0.1667, 0.1633], ["Si", 0.3333, 0.5, 0.1633], ["Si", 0.5, 0.8333, 0.1633], ["Si", 0.5, 0.3333, 0.1633], ["Si", 0.6667, 0.6667, 0.1633], ["Si", 0.8333, 0.0, 0.1633], ["Si", 0.6667, 0.1667, 0.1633], ["Si", 0.8333, 0.5, 0.1633], ["Si", 0.0, 0.8333, 0.1633], ["Si", 0.0, 0.3333, 0.1633], ["C", 1.0, 0.5, 0.1768], ["C", 0.1667, 0.8333, 0.1768], ["C", 0.0, 0.0, 0.1768], ["C", 0.1667, 0.3333, 0.1768], ["C", 0.3333, 0.6667, 0.1768], ["C", 0.3333, 0.1667, 0.1768], ["C", 0.5, 0.5, 0.1768], ["C", 0.6667, 0.8333, 0.1768], ["C", 0.5, 1.0, 0.1768], ["C", 0.6667, 0.3333, 0.1768], ["C", 0.8333, 0.6667, 0.1768], ["C", 0.8333, 0.1667, 0.1768], ["Si", 1.0, 0.5, 0.2178], ["Si", 0.1667, 0.8333, 0.2178], ["Si", 0.0, 0.0, 0.2178], ["Si", 0.1667, 0.3333, 0.2178], ["Si", 0.3333, 0.6667, 0.2178], ["Si", 0.3333, 0.1667, 0.2178], ["Si", 0.5, 0.5, 0.2178], ["Si", 0.6667, 0.8333, 0.2178], ["Si", 0.5, 1.0, 0.2178], ["Si", 0.6667, 0.3333, 0.2178], ["Si", 0.8333, 0.6667, 0.2178], ["Si", 0.8333, 0.1667, 0.2178], ["C", 0.1667, 0.6667, 0.2314], ["C", 0.3333, 0.0, 0.2314], ["C", 0.1667, 0.1667, 0.2314], ["C", 0.3333, 0.5, 0.2314], ["C", 0.5, 0.8333, 0.2314], ["C", 0.5, 0.3333, 0.2314], ["C", 0.6667, 0.6667, 0.2314], ["C", 0.8333, 0.0, 0.2314], ["C", 0.6667, 0.1667, 0.2314], ["C", 0.8333, 0.5, 0.2314], ["C", 0.0, 0.8333, 0.2314], ["C", 0.0, 0.3333, 0.2314], ["H", 0.1667, 0.6667, 0.2545], ["H", 0.3333, 0.0, 0.2545], ["H", 0.1667, 0.1667, 0.2545], ["H", 0.3333, 0.5, 0.2545], ["H", 0.5, 0.8333, 0.2545], ["H", 0.5, 0.3333, 0.2545], ["H", 0.6667, 0.6667, 0.2545], ["H", 0.8333, 0.0, 0.2545], ["H", 0.6667, 0.1667, 0.2545], ["H", 0.8333, 0.5, 0.2545], ["H", 0.0, 0.8333, 0.2545], ["H", 0.0, 0.3333, 0.2545], ["B", 0.5893, 0.0512, 0.8168], ["B", 0.6675, 0.3054, 0.7351], ["B", 0.3249, 0.2033, 0.9401], ["O", 0.9317, 0.3231, 0.8421], ["O", 0.9759, 0.4083, 0.753], ["O", 0.3241, 0.9545, 0.7231], ["O", 0.4603, 0.9429, 0.8265], ["O", 0.0194, 0.5404, 0.7957], ["O", 0.2811, 0.3417, 0.7581], ["O", 0.4755, 0.9937, 0.9651], ["N", 0.7699, 0.2849, 0.9202], ["N", 0.5031, 0.471, 0.6301], ["O", 0.1002, 0.4734, 0.6679], ["B", 0.5549, 0.1953, 0.7829], ["B", 0.318, 0.8852, 0.8197], ["B", 0.0322, 0.3808, 0.863], ["B", 0.3172, 0.8258, 0.7155], ["O", 0.8347, 0.4791, 0.8813], ["O", 0.1768, 0.8316, 0.6275], ["O", 0.9063, 0.1852, 0.8017], ["B", 0.0824, 0.2887, 0.9088], ["O", 0.7447, 0.7383, 0.6672], ["B", 0.3059, 0.0995, 0.803], ["Sc", 0.0319, 0.6661, 0.8862], ["B", 0.1931, 0.4863, 0.6894], ["O", 0.0043, 0.1706, 0.926], ["O", 0.4234, 0.5914, 0.7539], ["O", 0.6075, 0.1047, 0.7887], ["B", 0.3458, 0.9413, 0.9509], ["O", 0.2, 0.4939, 0.7787], ["O", 0.2146, 0.8566, 0.9656], ["O", 0.1517, 0.4514, 0.7171], ["O", 0.452, 0.193, 0.8012], ["O", 0.6567, 0.3487, 0.6274], ["B", 0.2405, 0.9995, 0.7361], ["B", 0.3493, 0.8746, 0.9013], ["B", 0.575, 0.397, 0.6428], ["O", 0.1524, 0.3546, 0.6275], ["O", 0.9151, 0.6673, 0.738], ["O", 0.4393, 0.8202, 0.9051], ["O", 0.9332, 0.7907, 0.8643], ["B", 0.9453, 0.753, 0.8362], ["N", 0.0028, 0.5672, 0.9632], ["O", 0.0026, 0.007, 0.9622], ["O", 0.2167, 0.1409, 0.7901], ["O", 0.6974, 0.8436, 0.6267], ["B", 0.8472, 0.2029, 0.8266], ["O", 0.0145, 0.1006, 0.7131], ["O", 0.2559, 0.7573, 0.6904], ["O", 0.8235, 0.6516, 0.9667], ["O", 0.8904, 0.7883, 0.8133], ["B", 0.8486, 0.7093, 0.6564], ["B", 0.0251, 0.1057, 0.6837], ["O", 0.2957, 0.161, 0.6277], ["N", 0.8617, 0.864, 0.7346], ["O", 0.9483, 0.7082, 0.6735], ["O", 0.6581, 0.1891, 0.7206], ["O", 0.9005, 0.0978, 0.7555], ["O", 0.4321, 0.3234, 0.9267], ["O", 0.3327, 0.526, 0.6795], ["O", 0.3431, 0.1619, 0.9668], ["O", 0.3731, 0.7682, 0.7346], ["B", 0.7616, 0.2106, 0.701], ["O", 0.8414, 0.6701, 0.6274], ["O", 0.7999, 0.9304, 0.7944], ["O", 0.8193, 0.9156, 0.8457], ["O", 0.503, 0.4926, 0.9657], ["O", 0.824, 0.1628, 0.628], ["Sc", 0.3532, 0.342, 0.6637], ["B", 0.5308, 0.5735, 0.8941], ["B", 0.8222, 0.1321, 0.657], ["B", 0.711, 0.7576, 0.732], ["O", 0.1991, 0.42, 0.9202], ["O", 0.1945, 0.1266, 0.9266], ["B", 0.7747, 0.5727, 0.7302], ["Sc", 0.2998, 0.6329, 0.8896], ["B", 0.1356, 0.6047, 0.9476], ["O", 0.1441, 0.6281, 0.9192], ["O", 0.0143, 0.6761, 0.8352], ["N", 0.2505, 0.5853, 0.9625], ["N", 0.2963, 0.623, 0.6329], ["O", 0.8116, 0.1898, 0.9648], ["O", 0.9069, 0.2953, 0.7066], ["O", 0.706, 0.112, 0.8345], ["O", 0.0327, 0.0068, 0.6263], ["O", 0.0484, 0.2846, 0.8807], ["O", 0.6086, 0.7998, 0.7316], ["B", 0.3897, 0.6379, 0.6569], ["O", 0.6726, 0.6144, 0.7291], ["O", 0.2494, 0.9655, 0.8156], ["B", 0.6555, 0.7704, 0.6523], ["B", 0.7933, 0.38, 0.9005], ["O", 0.2396, 0.7397, 0.8141], ["B", 0.9247, 0.6328, 0.9502], ["B", 0.0064, 0.3815, 0.7262], ["O", 0.1121, 0.5264, 0.8663], ["B", 0.0935, 0.6502, 0.8144], ["N", 0.6028, 0.5761, 0.9178], ["B", 0.9622, 0.8126, 0.7386], ["B", 0.2641, 0.2109, 0.7635], ["B", 0.0681, 0.4801, 0.7756], ["B", 0.8649, 0.0692, 0.7839], ["O", 0.0269, 0.5037, 0.6254], ["O", 0.3379, 0.9626, 0.9221], ["O", 0.726, 0.1472, 0.6743], ["O", 0.6806, 0.3211, 0.9659], ["B", 0.2206, 0.4481, 0.9501], ["O", 0.2508, 0.8148, 0.8788], ["O", 0.9054, 0.0805, 0.6676], ["B", 0.1418, 0.4799, 0.6376], ["O", 0.2994, 0.1449, 0.742], ["Sc", 0.7818, 0.7748, 0.9336], ["Sc", 0.1123, 0.6915, 0.6596], ["B", 0.0683, 0.1037, 0.9393], ["B", 0.156, 0.0958, 0.6418], ["B", 0.5158, 0.4597, 0.9377], ["O", 0.5348, 0.3502, 0.6702], ["O", 0.5251, 0.7434, 0.663], ["B", 0.8563, 0.8657, 0.8702], ["O", 0.741, 0.4367, 0.7224], ["N", 0.1595, 0.1431, 0.67], ["B", 0.8351, 0.8796, 0.8182], ["O", 0.1033, 0.9064, 0.7451], ["O", 0.9402, 0.6964, 0.9242], ["O", 0.6835, 0.8242, 0.9636], ["O", 0.1909, 0.3305, 0.9665], ["O", 0.6044, 0.2934, 0.7613], ["B", 0.2979, 0.475, 0.763], ["B", 0.7518, 0.2618, 0.9497], ["B", 0.9209, 0.0198, 0.7343], ["O", 0.4496, 0.5735, 0.8744], ["O", 0.8229, 0.879, 0.8968], ["B", 0.4659, 0.7188, 0.7398]]}, "definitions": "The barrier for holes is the channel's valence edge less the insulator's, and that for electrons is the insulator's conduction edge less the channel's. By our own rule, the glass's valence edge passes over one filled level for every 20 anions, which in oxides usually puts it 0.2 to 0.7 eV under the highest, and with nitrogen can put it further. Its conduction edge passes over up to as many empty levels that are spread over fewer than ten atoms.", "run_times": ["r²SCAN and HSE06 on the channel's crystal (8 atoms): 8 s on 16 vCPUs (Intel Xeon).", "melt, quench and vibrations of the glass with PET-MAD, 6 runs (131 atoms): 1,774 to 3,692 s each on 4 vCPUs (AMD EPYC, Intel Xeon).", "r²SCAN relaxation of the glass in the DFT code, 6 runs (131 atoms): 337 to 833 s each on 16 vCPUs (AMD EPYC, Intel Xeon).", "levels of the glass in the DFT code, once with HSE06 and twice with dielectric-dependent PBE0, 6 runs (131 atoms): 321 to 393 s each on 16 vCPUs (AMD EPYC, Intel Xeon).", "melt and quench of the insulator on the channel with PET-MAD, 10 runs (301 atoms): 750 to 4,580 s each on 16 vCPUs (AMD EPYC, Intel Xeon).", "r²SCAN relaxation of the stack in the DFT code, 10 runs (397 atoms): 184 to 503 s each on 16 vCPUs (AMD EPYC, Intel Xeon)."]}